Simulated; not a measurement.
{"formula": "La2SiO5", "space_group": "P2_1/c", "property": "dielectric response", "method": {"name": "r²SCAN perturbation theory, at 0 K", "program": "dft", "known_error": "In our tests against measurements, in r²SCAN, electronic permittivities of main-group and closed-shell compounds were typically 4% too high (65 crystals), and static ones under 20 were 4% off (85, mostly measured at room temperature)."}, "notes": ["The indices and the reflectance, at normal incidence, hold well below the gap and above the vibrations, and the polarisability is by Clausius and Mossotti's relation. A single permittivity is a mean over directions, and the single index and the reflectance follow from the mean electronic permittivity. The principal indices are listed lowest first, and the birefringence is their spread.", "Tensors have x along a and y in the plane of a and b, and a Born tensor is that of the atom at its site's listed position, with a row for each direction of the field. An element's sites are numbered in the structure's order.", "The listed frequencies are harmonic, at Γ and transverse, with each degenerate set given once. Stability away from Γ wasn't calculated.", "The remaining notes are on the crystal's structure and ground state.", "The gap in r²SCAN is typically 20 to 30% too narrow, by our tests."], "caution": "The crystal's structure or ground state is in some doubt; see the notes after the results.", "values": {"static_permittivity": 14.6, "electronic_permittivity": 3.63, "ionic_permittivity": 11.0, "refractive_index": 1.91, "principal_refractive_indices": [1.89, 1.897, 1.931], "birefringence": 0.04, "reflectance_below_the_gap": 0.097, "electronic_polarisability_Å3_per_formula_unit": 13.1, "static_permittivity_tensor": [[13.3, 0, -0.1], [0, 14.7, 0], [-0.1, 0, 15.9]], "electronic_permittivity_tensor": [[3.59, 0, 0.05], [0, 3.6, 0], [0.05, 0, 3.71]], "born_charges_e": [{"site": "La1", "mean": 4.02, "tensor": [[3.56, 0.05, -0.1], [0.2, 4.21, 0.37], [-0.11, 0.39, 4.28]]}, {"site": "La2", "mean": 4.09, "tensor": [[4.33, -0.1, -0.07], [-0.04, 3.59, -0.08], [-0.07, -0.07, 4.37]]}, {"site": "Si", "mean": 3.16, "tensor": [[3.28, 0.26, 0.42], [0.02, 3.25, 0.14], [0.42, 0.17, 2.97]]}, {"site": "O1", "mean": -2.65, "tensor": [[-2.58, -0.35, -0.15], [-0.29, -2.67, -0.05], [-0.15, -0.01, -2.7]]}, {"site": "O2", "mean": -2.18, "tensor": [[-2.53, 0.39, -0.1], [0.45, -2.01, 0.13], [-0.1, 0.08, -2.01]]}, {"site": "O3", "mean": -2.19, "tensor": [[-2.14, -0.21, 0.14], [-0.25, -2.0, 0.41], [0.14, 0.44, -2.44]]}, {"site": "O4", "mean": -2.19, "tensor": [[-1.62, 0.27, -0.06], [0.19, -2.26, -0.26], [-0.08, -0.27, -2.69]]}, {"site": "O5", "mean": -2.07, "tensor": [[-2.29, -0.61, -0.08], [-0.63, -2.11, 0.16], [-0.06, 0.18, -1.79]]}], "infrared_active_frequencies_cm-1": [88, 90, 97, 111, 115, 141, 151, 152, 168, 174, 177, 183, 189, 210, 216, 222, 227, 237, 244, 254, 259, 292, 304, 313, 333, 352, 381, 407, 407, 453, 457, 473, 477, 512, 514, 541, 551, 841, 842, 850, 854, 883, 897, 965, 995], "permittivity_that_each_adds": [0.02, 0.13, 0.21, 0.34, 0.11, 0.22, 0.72, 0.03, 0.25, 0.08, 0.17, 0.61, 1.68, 0.76, 1.31, 0.02, 1.49, 0.0, 0.17, 0.15, 0.01, 0.92, 0.02, 0.38, 0.14, 0.2, 0.02, 0.04, 0.0, 0.05, 0.0, 0.09, 0.0, 0.09, 0.05, 0.02, 0.0, 0.01, 0.16, 0.01, 0.01, 0.07, 0.14, 0.06, 0.04], "other_optical_frequencies_cm-1": [83, 89, 93, 103, 103, 105, 136, 138, 147, 148, 157, 164, 170, 183, 189, 198, 210, 211, 223, 237, 239, 242, 259, 265, 299, 321, 323, 337, 365, 367, 378, 408, 414, 458, 476, 514, 520, 521, 540, 552, 837, 845, 849, 858, 894, 906, 979, 989], "highest_polar_longitudinal_frequency_cm-1": 1024}, "measured": ["Measured: refractive index 1.855 (at 589 nm, middle principal value).", "Measured: refractive index 1.875 (at 589 nm, greatest principal value)."], "structure": {"cell": {"a": 9.306, "b": 7.591, "c": 7.023, "beta": 108.85}, "sites": [["La", "4e", 0.0106, 0.125, 0.233], ["La", "4e", 0.3895, 0.1566, 0.0946], ["Si", "4e", 0.299, 0.5756, 0.0421], ["O", "4e", 0.112, 0.1269, 0.9531], ["O", "4e", 0.1207, 0.6314, 0.9945], ["O", "4e", 0.2916, 0.0724, 0.3674], ["O", "4e", 0.3656, 0.0371, 0.7514], ["O", "4e", 0.4087, 0.7414, 0.053]], "relaxed_in": "r²SCAN", "starting_structure": "a calculated one from the Materials Project"}, "ground_state": {"method": "r²SCAN", "program": "dft", "energy_above_hull_meV_per_atom": 0, "magnetic_order": "none"}, "notes_on_the_results": {"notes": ["Of the 11.0 that the ions add to the mean permittivity, 1.68 comes from the vibration at 189 cm⁻¹ (kinetic energy 64% O, 25% La and 11% Si), 1.49 from that at 227 cm⁻¹ (72% O and 23% La) and 1.31 from that at 216 cm⁻¹ (60% O and 31% La). The lowest vibration that adds 0.1 or more is at 90 cm⁻¹ (90% La), and adds 0.13. The polar vibrations' mean frequency, weighted by what each adds and taken over inverse squares, is 191 cm⁻¹.", "The lowest optical vibration's kinetic energy is 77% La and 19% O, and the highest one's 55% O and 44% Si.", "The structure's symmetry forbids piezoelectricity.", "The remaining notes are on the crystal's structure and ground state.", "Learned potentials relaxed some other structures of this formula and put them higher, and DFT didn't calculate them, so one may still be lower."]}, "run_times": {"this_property": ["r²SCAN DFPT Γ-point phonons, permittivity and Born charges with their ground state (32 atoms, 24 k-points): 14 min on 16 vCPUs (Intel Xeon 6975P-C)."]}}